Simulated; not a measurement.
{"material": "amorphous SiO₂/largely crystalline HfO₂ with an oxide layer of 75% Be and 25% Ge", "family": "dipole layers between amorphous silica and largely crystalline hafnia", "design": {"dopant": "Be", "codopant": "Ge", "share": 25}, "added_cations_1e14_per_cm2": {"Be": 5.44, "Ge": 1.81}, "method": "Learned potentials made this structure. NEP89 quenched the two films, and PET-MAD relaxed them, and then, with every mass set to 25 u, melted the middle of the stack at 5000 K, held it at 3200 K for 4.5 ps, cooled it to 1400 K in 9 ps and then to 100 K, and relaxed it. r²SCAN at 500 eV (PAW, Γ point, dipole correction) then relaxed it for up to 12 steps, towards 0.12 eV/Å. Atoms tagged 0 stayed where the potentials put them, and those tagged 2 moved as one body. The undoped stacks' and crystalline oxides' values were calculated beforehand in the DFT code, with the same PAW files. A threshold shift is the vacuum step of a blank, which is the same stack with a layer of HfO₂, less this stack's.", "check_against_measurements": "This method missed its check: for six elements, differences between mean shifts were 0.32 V off, where 0.25 was allowed and predicting no change gives 0.44. That supports a large change's direction, and not its size. The other quantities are unchecked. No measured shift was compared for Be. No measured shift was compared for Ge.", "limits": "There is no silicon channel, gate metal or fixed charge, and the layer was put at the interface by hand. The potentials have no explicit long-range electrostatics. PET-MAD's energies favour large dipoles more than r²SCAN's do, so it probably exaggerates differences between layers. The slab's free faces can set its gap. The melt's height is fixed by an assumed volume for each oxide, which the added thickness mostly repeats.", "note": "This is one small glass. Its step scatters from glass to glass by 0.6 to 1.2 V, depending on the layer, so only the mean of many is a prediction. A state's shares are as the DFT code divides it among the atoms, and another division would give other shares.", "zero_of_the_shifts": "The blank only adds HfO₂ to HfO₂, which should shift nothing, yet its vacuum step lies 0.26 ± 0.05 V from that of the stack with no layer, for an unknown cause. So the zero of these shifts is unsure by about that much, and those from the blank were mostly more negative than the measured ones.", "threshold_shift_of_all_cells_V": {"mean": 0.095, "standard_error": 0.079, "cells": 124, "mean_from_the_stack_with_no_layer": 0.355}, "r2SCAN": {"vacuum_step_hafnia_less_silica_eV": -2.505, "slab_gap_eV": 3.392, "highest_filled_state_shares": {"Si": 0.03, "O": 0.95, "Hf": 0.01, "Ge": 0.0, "Be": 0.02}, "lowest_empty_state_shares": {"Si": 0.0, "O": 0.41, "Hf": 0.59, "Ge": 0.0, "Be": 0.01}, "threshold_shift_V": 1.132, "largest_force_left_eV_per_angstrom": 0.109, "dopants": {"Be": {"effective_coordination_number": 3.28, "oxygen_bond_angstrom": 1.612, "share_of_its_oxygens_on_Si": 0.33, "share_of_its_oxygens_on_Hf": 0.78}, "Ge": {"effective_coordination_number": 3.95, "oxygen_bond_angstrom": 1.754, "share_of_its_oxygens_on_Si": 0.25, "share_of_its_oxygens_on_Hf": 0.75}}, "Si_O_Si_bridges": 43, "oxygens_on_one_Si": 10, "O_O_bonds": 0}, "structure_from_the_learned_potentials": {"cell_angstrom": [10.5, 10.5, 28.0], "elements": "Si Si Si O Si O Si O O O O Si Si Si Si O O Si O Si Si O O Si O Si O O Si O O Si O Si O Si Si O Si Si Si O O O O O O O O Si O O O O Si O O O O O O O O O O O O O O O O O O Hf Hf O O O O O O O O O Hf O O O O O O O O Hf O O O Hf O Hf O O Hf O Hf Hf Hf O O O Hf O O Hf Hf O O Hf O O Hf Hf O O O Hf Hf O O Hf Hf O Hf O O O O Hf Hf O O Hf O O Ge O Be Be O Be Be Ge O O O Be O Be O O O O", "tags": "101111000111011101011101101001101000010001110000010101001001000001010111211112112111222122212111221211221122222222112222112121111211212112121221111111111111111111", "positions_angstrom": [[3.797, 5.815, 11.08], [4.583, 10.281, 6.211], [6.335, 7.028, 11.331], [9.393, 10.123, 12.11], [6.434, 1.692, 12.663], [8.2, 3.949, 10.195], [7.96, 3.932, 8.597], [3.571, 0.845, 5.453], [2.392, 4.998, 7.715], [9.371, 2.896, 14.334], [6.072, 6.967, 9.746], [8.486, 5.148, 11.248], [2.43, 1.911, 5.97], [2.886, 0.052, 11.542], [4.488, 3.009, 10.578], [3.136, 0.583, 10.017], [4.439, 0.126, 7.814], [10.17, 3.27, 13.014], [9.932, 1.533, 7.469], [9.17, 1.071, 11.404], [6.973, 9.056, 13.376], [4.787, 6.883, 11.901], [4.771, 2.489, 8.992], [0.078, 9.052, 11.781], [4.852, 4.611, 10.716], [3.667, 1.329, 8.616], [3.208, 6.474, 9.741], [2.744, 3.464, 5.542], [8.448, 7.494, 6.768], [8.23, 8.585, 14.284], [1.438, 9.897, 11.729], [3.612, 7.319, 6.498], [1.258, 3.557, 13.275], [7.721, 10.218, 6.029], [0.664, 5.128, 5.849], [2.115, 6.365, 8.547], [6.062, 6.389, 8.237], [7.834, 1.749, 11.906], [2.249, 4.91, 6.09], [8.604, 1.15, 8.323], [9.87, 1.815, 5.866], [2.963, 3.052, 11.071], [10.39, 8.557, 10.266], [8.914, 6.418, 10.338], [9.361, 3.34, 5.528], [0.924, 1.578, 5.401], [7.606, 2.42, 8.138], [9.434, 7.773, 8.046], [8.337, 8.736, 5.727], [9.953, 7.259, 9.461], [4.711, 6.505, 7.376], [2.914, 1.187, 12.779], [7.852, 10.403, 7.642], [6.981, 8.421, 11.854], [9.651, 4.77, 6.272], [9.295, 4.494, 7.844], [0.684, 6.272, 9.212], [6.132, 10.405, 5.684], [3.072, 6.178, 5.442], [9.531, 4.643, 12.355], [4.128, 8.732, 5.912], [7.008, 7.414, 7.462], [8.808, 6.131, 5.937], [6.715, 4.896, 8.226], [2.352, 7.602, 7.508], [6.446, 0.118, 13.317], [8.712, 0.802, 5.286], [2.575, 5.661, 12.113], [2.51, 1.845, 7.597], [9.094, 0.852, 9.812], [7.159, 5.769, 11.949], [10.314, 2.108, 11.87], [8.625, 1.696, 22.641], [0.557, 5.367, 17.115], [3.152, 0.096, 18.639], [9.542, 6.924, 16.764], [5.302, 7.196, 16.544], [8.595, 3.447, 20.686], [3.576, 3.516, 13.896], [4.922, 3.468, 17.577], [0.94, 8.682, 22.714], [0.624, 9.034, 15.297], [4.152, 5.467, 18.917], [9.866, 5.224, 18.991], [4.749, 5.184, 21.17], [8.628, 8.688, 22.65], [8.592, 10.435, 20.694], [9.81, 3.797, 16.838], [5.869, 3.438, 20.874], [3.379, 1.689, 22.652], [8.598, 6.946, 20.685], [3.612, 6.87, 14.309], [0.625, 6.941, 20.885], [3.199, 3.301, 18.588], [2.06, 1.718, 18.562], [7.269, 1.725, 18.832], [3.38, 8.679, 22.641], [7.339, 6.937, 22.267], [9.612, 0.146, 16.937], [10.005, 5.192, 21.172], [5.328, 1.919, 11.469], [7.318, 5.325, 18.229], [7.333, 3.442, 22.267], [3.346, 6.918, 20.692], [8.605, 6.945, 18.558], [8.452, 0.075, 18.528], [10.005, 8.687, 21.183], [3.339, 10.441, 20.696], [3.34, 3.429, 20.687], [3.378, 5.175, 22.647], [10.005, 1.69, 21.179], [0.938, 1.69, 22.709], [0.935, 5.19, 22.704], [7.336, 10.439, 22.275], [2.4, 5.148, 13.964], [1.716, 6.869, 18.318], [0.617, 3.44, 20.888], [2.09, 10.436, 22.284], [6.189, 8.685, 22.698], [0.618, 10.437, 20.901], [5.914, 1.682, 17.224], [5.555, 5.29, 17.325], [6.184, 5.188, 22.696], [1.71, 1.09, 15.835], [8.625, 5.196, 22.637], [9.963, 7.653, 14.731], [3.354, 1.011, 14.782], [9.73, 1.723, 19.081], [4.585, 1.588, 19.057], [2.088, 6.932, 22.277], [5.644, 8.923, 17.464], [9.998, 8.522, 19.032], [4.748, 1.689, 21.176], [5.33, 5.034, 15.312], [6.186, 1.695, 22.7], [7.333, 8.507, 18.554], [4.43, 8.782, 19.033], [4.756, 8.683, 21.174], [8.618, 3.311, 18.46], [5.864, 10.439, 20.89], [1.604, 9.497, 17.807], [2.089, 3.436, 22.275], [5.871, 6.934, 20.876], [2.199, 4.317, 17.224], [0.716, 10.321, 16.459], [4.374, 0.01, 17.022], [5.124, 3.452, 14.536], [5.046, 6.592, 15.034], [4.88, 2.042, 15.491], [3.026, 6.583, 19.133], [8.855, 3.128, 15.721], [4.062, 8.398, 13.446], [3.505, 9.596, 14.59], [5.733, 8.168, 14.082], [0.071, 7.834, 12.838], [2.621, 2.807, 12.55], [6.276, 2.9, 13.663], [0.922, 8.209, 18.401], [6.949, 10.426, 17.035], [0.812, 5.911, 15.103], [3.924, 9.333, 11.947], [7.564, 2.865, 16.63]]}, "structure_after_r2SCAN": {"cell_angstrom": [10.5, 10.5, 28.0], "elements": "Si Si Si O Si O Si O O O O Si Si Si Si O O Si O Si Si O O Si O Si O O Si O O Si O Si O Si Si O Si Si Si O O O O O O O O Si O O O O Si O O O O O O O O O O O O O O O O O O Hf Hf O O O O O O O O O Hf O O O O O O O O Hf O O O Hf O Hf O O Hf O Hf Hf Hf O O O Hf O O Hf Hf O O Hf O O Hf Hf O O O Hf Hf O O Hf Hf O Hf O O O O Hf Hf O O Hf O O Ge O Be Be O Be Be Ge O O O Be O Be O O O O", "tags": "101111000111011101011101101001101000010001110000010101001001000001010111211112112111222122212111221211221122222222112222112121111211212112121221111111111111111111", "positions_angstrom": [[3.774, 5.854, 11.075], [4.583, 10.281, 6.211], [6.268, 7.104, 11.313], [9.319, 10.193, 12.088], [6.362, 1.807, 12.617], [8.179, 4.014, 10.199], [7.96, 3.932, 8.597], [3.571, 0.845, 5.453], [2.392, 4.998, 7.715], [9.295, 2.997, 14.308], [6.052, 7.001, 9.73], [8.44, 5.236, 11.229], [2.43, 1.911, 5.97], [2.802, 0.186, 11.524], [4.427, 3.065, 10.541], [3.081, 0.642, 9.998], [4.439, 0.126, 7.814], [10.105, 3.378, 12.997], [9.932, 1.533, 7.469], [9.111, 1.146, 11.391], [6.848, 9.178, 13.319], [4.737, 6.938, 11.882], [4.771, 2.489, 8.992], [0.027, 9.162, 11.718], [4.833, 4.647, 10.717], [3.667, 1.329, 8.616], [3.206, 6.501, 9.73], [2.744, 3.464, 5.542], [8.448, 7.494, 6.768], [8.097, 8.696, 14.226], [1.352, 10.054, 11.724], [3.612, 7.319, 6.498], [1.187, 3.685, 13.259], [7.721, 10.218, 6.029], [0.664, 5.128, 5.849], [2.115, 6.365, 8.547], [6.062, 6.389, 8.237], [7.738, 1.79, 11.821], [2.249, 4.91, 6.09], [8.604, 1.15, 8.323], [9.87, 1.815, 5.866], [2.889, 3.154, 10.995], [10.402, 8.64, 10.212], [8.91, 6.506, 10.352], [9.361, 3.34, 5.528], [0.924, 1.578, 5.401], [7.606, 2.42, 8.138], [9.434, 7.773, 8.046], [8.337, 8.736, 5.727], [9.969, 7.302, 9.459], [4.711, 6.505, 7.376], [2.827, 1.333, 12.736], [7.852, 10.403, 7.642], [6.867, 8.531, 11.815], [9.651, 4.77, 6.272], [9.295, 4.494, 7.844], [0.691, 6.298, 9.236], [6.132, 10.405, 5.684], [3.072, 6.178, 5.442], [9.477, 4.747, 12.349], [4.128, 8.732, 5.912], [7.008, 7.414, 7.462], [8.808, 6.131, 5.937], [6.715, 4.896, 8.226], [2.352, 7.602, 7.508], [6.346, 0.246, 13.309], [8.712, 0.802, 5.286], [2.537, 5.715, 12.099], [2.51, 1.845, 7.597], [9.106, 0.89, 9.81], [7.126, 5.872, 11.941], [10.234, 2.19, 11.885], [8.42, 2.076, 22.494], [0.412, 5.684, 16.982], [2.95, 0.468, 18.491], [9.439, 7.251, 16.661], [5.094, 7.503, 16.448], [8.389, 3.827, 20.54], [3.508, 3.656, 13.807], [4.768, 3.811, 17.452], [0.735, 9.062, 22.567], [0.45, 9.35, 15.16], [3.975, 5.831, 18.781], [9.697, 5.58, 18.869], [4.544, 5.564, 21.024], [8.423, 9.068, 22.503], [8.387, 10.816, 20.548], [9.672, 4.126, 16.722], [5.664, 3.818, 20.727], [3.174, 2.069, 22.506], [8.392, 7.326, 20.538], [3.428, 7.099, 14.263], [0.419, 7.321, 20.738], [3.043, 3.67, 18.438], [1.887, 2.105, 18.411], [7.109, 2.082, 18.733], [3.175, 9.06, 22.494], [7.133, 7.318, 22.12], [9.45, 0.53, 16.78], [9.8, 5.572, 21.025], [5.212, 1.966, 11.471], [7.164, 5.66, 18.086], [7.128, 3.822, 22.12], [3.14, 7.298, 20.546], [8.427, 7.288, 18.412], [8.303, 0.43, 18.376], [9.8, 9.067, 21.037], [3.134, 10.821, 20.549], [3.135, 3.809, 20.54], [3.173, 5.555, 22.5], [9.8, 2.07, 21.032], [0.733, 2.07, 22.562], [0.73, 5.57, 22.558], [7.131, 10.82, 22.128], [2.323, 5.287, 13.95], [1.543, 7.23, 18.185], [0.412, 3.82, 20.741], [1.884, 10.816, 22.137], [5.984, 9.065, 22.552], [0.413, 10.817, 20.754], [5.764, 2.016, 17.14], [5.405, 5.618, 17.179], [5.979, 5.569, 22.549], [1.594, 1.402, 15.7], [8.42, 5.576, 22.491], [9.876, 7.872, 14.625], [3.292, 1.283, 14.73], [9.564, 2.084, 18.939], [4.392, 1.952, 18.931], [1.883, 7.312, 22.131], [5.44, 9.254, 17.313], [9.801, 8.904, 18.88], [4.543, 2.069, 21.03], [5.216, 5.319, 15.177], [5.981, 2.075, 22.553], [7.11, 8.792, 18.391], [4.239, 9.158, 18.887], [4.551, 9.064, 21.027], [8.45, 3.677, 18.328], [5.659, 10.819, 20.743], [1.408, 9.858, 17.67], [1.884, 3.816, 22.129], [5.665, 7.314, 20.729], [2.097, 4.68, 17.019], [0.544, 10.662, 16.284], [4.188, 0.384, 16.888], [5.076, 3.653, 14.388], [4.92, 6.874, 14.913], [4.835, 2.339, 15.389], [2.859, 6.961, 18.981], [8.743, 3.368, 15.642], [3.9, 8.62, 13.451], [3.443, 9.849, 14.59], [5.587, 8.311, 14.03], [0.042, 7.944, 12.769], [2.54, 2.963, 12.481], [6.246, 3.08, 13.549], [0.725, 8.559, 18.238], [6.775, 10.756, 16.947], [0.673, 6.146, 14.994], [3.828, 9.454, 11.918], [7.429, 3.189, 16.524]]}, "run_times": ["melt and quench of 2 cells with the learned potential PET-MAD, 64 runs (162 atoms): 2,275 to 5,627 s each on 4 vCPUs (AMD EPYC, Intel Xeon).", "r²SCAN relaxation, 128 runs (162 atoms): 109 to 960 s each on 16 vCPUs (AMD EPYC, Intel Xeon).", "HSE06 single point, 4 runs (162 atoms): 334 to 816 s each on 16 vCPUs (AMD EPYC, Intel Xeon)."]}